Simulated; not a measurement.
{"formula": "YMgPd", "space_group": "P-62m", "property": "optical response and colour of a metal", "method": {"name": "r²SCAN", "program": "dft", "known_error": "In our tests on 21 metals, its reflectance near 633 nm missed the measured one by 4 percentage points in the median, but by 19 to 28 in copper, TiN and AuAl₂, and in an earlier test by 38 in VN."}, "notes": ["The spectrum is that of independent particles, without local fields or spin–orbit coupling. The free electrons' damping isn't calculated, but taken as 0.1 eV. The transitions between bands are smeared by 0.1 eV, and their lifetimes, which would smooth peaks and dips, are left out.", "A reflectance is a flat surface's at normal incidence, and the colour is that of its mirror reflection in daylight. They and ε are means over polarisations. The film is free-standing and has that mean ε, and the sunlight is AM1.5G. The sphere is far smaller than the wavelength, and a value for a range is a mean over photon energy. The dip is the lowest clear local minimum from 390 to 750 nm, and its place is only rough.", "The lowest plasmon is taken as the first energy at which ε₁ rises through zero with an ε₂ under 2, or under 5 if that zero is sharp. The strongest peak of energy loss can lie far higher. Over 8 eV ε₁ often grazes zero, so the plasmon can be many eV wide, and another zero could have counted. Its energy hasn't been tested against measurement."], "values": {"unscreened_plasma_energy_of_free_electrons_eV": 3.39, "least_unscreened_plasma_energy_over_polarisations_eV": 2.82, "polarisation_of_plasmon_and_onset": "along c", "lowest_plasmon_eV": 11.77, "interband_onset_eV": null, "reflectance_percent": {"450 nm": 45, "550 nm": 62, "633 nm": 62, "650 nm": 63}, "permittivity_at_633_nm": {"ε1": -8.0, "ε2": 14}, "dip_in_reflectance": {"wavelength_nm": 410, "reflectance_percent": 40}, "interband_ε2": {"0.5 eV": 99, "0.75 eV": 64, "1 eV": 35, "1.25 eV": 19, "1.5 eV": 18, "2 eV": 14, "3 eV": 8.2, "5 eV": 4.9}, "plasmonic_quality_−ε1/ε2_at_633_nm": 0.57, "colour_CIELAB": {"L*": 82, "a*": -4, "b*": 14, "C*": 15}, "sunlight_absorbed_by_an_opaque_piece_percent": 35, "daylight_through_a_10_nm_film_percent": 35, "width_of_hyperbolic_range_eV": 0.0, "absorption_of_a_small_sphere_in_water_um2_per_um3": {"400 to 700 nm": 27, "700 to 1350 nm": 5.7}, "mean_interband_ε2_from_800_to_2500_nm": 42}, "structure": {"cell": {"a": 7.452, "c": 4.053}, "sites": [["Y", "3f", 0.4122, 0, 0], ["Mg", "3g", 0.7564, 0, 0.5], ["Pd", "1a", 0, 0, 0], ["Pd", "2d", "1/3", "2/3", 0.5]], "relaxed_in": "r²SCAN", "starting_structure": "a calculated one from the Materials Project"}, "ground_state": {"method": "r²SCAN", "program": "dft", "energy_above_hull_meV_per_atom": 0, "magnetic_order": "none"}, "notes_on_the_results": {"notes": ["The free electrons' plasma energy is 3.39 eV (2.8 across c and 4.3 along c). The plasmon is given for light polarised along c, where the crystal conducts best. With the transitions between bands, the lowest plasmon lies at 11.77 eV, where that polarisation's ε₁ rises through zero and ε₂, with the free electrons' part, is 0.79.", "Up to 8 eV, the mean ε₂ of the transitions between bands has a local peak of 10 at 3.3 eV. For light polarised along c, the ε₂ of the transitions between bands is already over 1 at 0.3 eV, the lowest energy that is looked at, so no onset is given. A clear window, in which it stays under 1 just above the plasmon, is looked for only where the plasmon lies under 5 eV.", "Between 0.5 and 5 eV, a small sphere of it in water absorbs with its most prominent peak at 2.75 eV, where its cross-section for each volume is 40 μm² per μm³ and ε is −2.9 + 6.4i for the polarisation that absorbs most. By 5 eV that cross-section has risen further, to 95. The sphere's plasmon needs ε₁ near −3.5 and a small ε₂."]}, "run_times": {"this_property": ["r²SCAN single point with independent-particle optics (9 atoms, 396 k-points, 86 empty bands): 23 min on 4 vCPUs (AMD EPYC)."]}}